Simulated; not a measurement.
{"formula": "Cu2FeSnS4", "space_group": "I-42m", "property": "surface energy and band edges", "of": {"face": "(0 0 1)", "termination": "half a plane of Cu, with 2 S at 1.25 Å beneath it as cut"}, "method": {"name": "r²SCAN on a slab, with HSE06 for the band edges that are marked so", "program": "dft", "known_error": "Magnets with a gap are untested, and on ten faces of other crystals ionisation energies were on average 0.8 eV too low in r²SCAN and 0.4 eV off in HSE06, and up to 1.7 and 1.1 too low."}, "notes": ["The slab was started in the crystal's magnetic order, and no other was tried at the face.", "The band edges are the crystal's own, and leave out the face's states in the gap.", "The moments are sizes, for each element's outermost atoms, however deep those lie. Each is within a sphere whose radius is about 0.4 of its atom's shortest bond, so a change in that bond at the face changes the value by that alone.", "The cut leaves half of one plane on each side, and a face that ends in a whole plane can have very different values.", "The cut breaks 13.5 Cu–S (2.30 Å) bonds per nm², for the two new faces together.", "The slab's atoms weren't shaken in DFT, so any distortion that orders the orbitals at the face may have been missed. In our tests with a U on six faces whose ions have a choice of orbitals, shaking lowered two surface energies, by 12 and 23%.", "The slab is bare and stoichiometric. A learned potential (PET-OMat) chose its cut and starting positions, from which r²SCAN relaxed it, with its middle held. A reconstruction may have been missed.", "The values leave out spin–orbit coupling.", "The remaining notes are on the crystal's structure and ground state.", "r²SCAN can choose the wrong magnetic order, or give one to a crystal that really has none."], "caution": "Some of these results are doubtful; see the notes after them.", "structure": {"cell": {"a": 5.448, "c": 10.623}, "sites": [["Cu", "4d", 0, 0.5, 0.25], ["Fe", "2a", 0, 0, 0], ["Sn", "2b", 0, 0, 0.5], ["S", "8i", 0.2391, 0.2391, 0.1321]], "relaxed_in": "r²SCAN", "starting_structure": "a measured one from the Crystallography Open Database", "slab": {"atoms": 48, "thickness_A": 15.9, "surface_cell": {"a": 7.7, "b": 7.7, "gamma": 90.0}}}, "values": {"surface_energy_J_per_m2": 0.42, "ionisation_energy_eV": 4.91, "electron_affinity_eV": 4.37, "ionisation_energy_hse06_eV": 5.53, "electron_affinity_hse06_eV": 4.01, "gap_at_face_eV": 0.42, "empty_surface_states_below_conduction_bottom_eV": 0.12, "tensile_surface_stress_averaged_over_directions_N_per_m": -0.1, "outer_atoms_move_out_from_slab_middle_A": {"Cu": -1.1}, "moment_within_spheres_of_topmost_atoms_μB": {"Fe": 3.27}, "their_moment_within_spheres_in_the_crystal_μB": {"Fe": 3.23}}, "ground_state": {"method": "r²SCAN", "program": "dft", "energy_above_hull_meV_per_atom": 21, "magnetic_order": "antiferromagnetic"}, "notes_on_the_results": {"notes": ["Relaxing moves Cu atoms by up to 1.1 Å, so the values are of a face that has rearranged, and may no longer end as it was cut.", "The remaining notes are on the crystal's structure and ground state.", "Without a U, the gap in r²SCAN of a compound with moments on an open d shell can be several times too narrow."]}, "run_times": {"this_property": ["The learned potential PET-OMat, first guess at the structure, which DFT may not use (16 atoms): 16 s on 4 vCPUs (Intel Xeon).", "The learned potential PET-OMat, screening and relaxations of candidate slabs, 4 runs (at most 96 atoms): from 59 s (1 face) to 4.2 min (13 faces) on 16 vCPUs, summing to 9.1 min.", "r²SCAN single point, 32 runs (spin-polarised): from 17 s (16 atoms, 5×5×5 k-mesh) to 15 min (80 atoms, 54 k-points, cell with vacuum) on 16 vCPUs (AMD EPYC), summing to 1.9 h.", "r²SCAN single point, 2 runs (96 atoms, 45 k-points, spin-polarised, cell with vacuum): 12 to 14 min each on 32 vCPUs (AMD EPYC).", "r²SCAN relaxation in a fixed cell, 12 runs (spin-polarised, cell with vacuum): from 57 s (32 atoms, 9 k-points, 5 steps) to 19 min (96 atoms, 18 k-points, 13 steps) on 16 vCPUs (AMD EPYC), summing to 62 min.", "r²SCAN single point with band energies, 3 runs (spin-polarised, cell with vacuum): from 88 s (48 atoms, 16 k-points, bands at 20 k-points) to 22 min (160 atoms, 9 k-points, bands at 14 k-points) on 16 vCPUs (AMD EPYC), summing to 31 min.", "r²SCAN single point with band energies, 2 runs (16 atoms, bands at 1 k-point, spin-polarised): 22 s (36 k-points) and 32 s (64 k-points) on 4 vCPUs (AMD EPYC).", "HSE06 single point with band energies (16 atoms, 36 k-points, bands at 5 k-points, spin-polarised): 74 s on 16 vCPUs (AMD EPYC).", "HSE06 single point, 3 runs (spin-polarised, cell with vacuum): from 6.0 min (32 atoms, 9 k-points) to 7.6 min (48 atoms, 6 k-points) on 16 vCPUs (AMD EPYC), summing to 21 min.", "HSE06 single point, 2 runs (spin-polarised, cell with vacuum): 12 min (64 atoms, 8 k-points) and 17 min (96 atoms, 4 k-points) on 32 vCPUs.", "Together these used 94 vCPU-hours.", "These runs were for 7 cuts of its faces together."]}}